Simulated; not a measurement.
{"material": "amorphous Al₀.₅Ge₀.₅O₁.₅N₀.₁₇ on GaN", "family": "amorphous insulators on GaN and silicon carbide", "design": {"channel": "GaN", "host": "Al", "guest": "Ge", "share": 0.5, "nitrogen": 0.1}, "what": "one cell of amorphous Al₀.₅Ge₀.₅O₁.₅N₀.₁₇", "formula": "Al23Ge23N7O70", "method": "Quenched from the melt with the learned potential PET-MAD, which also gave the vibrations, and relaxed with its cell in r²SCAN (our DFT code). The gap with vibrations is from one snapshot, so its difference from the gap at rest is noisy. A gap is at Γ. It passes over one filled level for every 20 anions, and up to as many empty ones that are spread over fewer than ten atoms. The optical permittivity is from r²SCAN in VASP.", "check_against_measurements": {"summary": "Barriers for holes were compared with 18 photoemission values from three groups, mostly of simple oxides on GaN. A change of insulator within one group's values was 0.63 eV off, against 1.03 eV for predicting no change, but among the metal oxides alone it was hardly better than predicting no change. Barriers for electrons failed the same check (1.6 eV off, no better than no change), and oxynitrides, the interface's own dipole and the other properties are unchecked.", "properties": {"barrier for holes": {"bar": "missed, with an error in a change of 0.63 eV, where 0.5 was allowed and predicting no change gives 1.03", "least_change_taken_as_resolved": "0.65 eV"}}, "failed": {"barrier for electrons": "an error in a change of 1.63 eV, against a bar of 0.50 and 1.60 for predicting no change"}}, "known_limit": "Against 12 measured cases on GaN and SiC, ten of this method's conduction edges were within about 0.8 eV, as often high as low. MgO's was about 3 eV too low, and that of an oxide of Al and Ti 1.5 eV too high. So a change in the barrier for electrons between insulators was no better than predicting none.", "caveats": ["By our own rule, a cell is partly crystallised if its cations' strongest Bragg peak is over half a perfect crystal's. Glassy ones have 0.15 to 0.4 of it, and some lie between.", "The hybrid's gaps of these glasses can miss those of real films by about 2 eV either way. Silica's is 9.9 eV against a measured 8.9 (Afanas'ev and Stesmans, 2000), and MgO's barriers on GaN are 2.3 eV for holes and 0.1 for electrons, against a measured 1.2 and 2.8 (Supardan and colleagues, 2019)."], "quench_ps": 13.8, "partly_crystallised": false, "density_g_cm3": 3.41, "optical_permittivity_zz": 2.725, "gap_ev": {"r2scan": 3.438, "hse06": 4.581, "dielectric_dependent_pbe0": 6.529, "dielectric_dependent_pbe0_with_vibrations": 6.209}, "cations": {"Al": {"anions_around": 4.565, "median_bond_angstrom": 1.825}, "Ge": {"anions_around": 4.043, "median_bond_angstrom": 1.779}}, "largest_force_left_ev_angstrom": 0.038, "structure_from_learned_potential": {"lattice_angstrom": [[11.981, 0.0, 0.0], [0.0, 11.981, 0.0], [0.0, 0.0, 11.981]], "sites_fractional": [["O", 0.8947, 0.1377, 0.8791], ["O", 0.6445, 0.774, 0.0952], ["N", 0.2862, 0.29, 0.4303], ["O", 0.7087, 0.9714, 0.2524], ["O", 0.7608, 0.9841, 0.4923], ["O", 0.5386, 0.4912, 0.1887], ["O", 0.1021, 0.4836, 0.0753], ["Ge", 0.317, 0.7472, 0.2283], ["O", 0.4658, 0.6922, 0.4695], ["O", 0.5609, 0.0898, 0.4256], ["O", 0.4308, 0.1515, 0.0545], ["N", 0.4447, 0.2808, 0.2438], ["O", 0.9691, 0.961, 0.6293], ["O", 0.2514, 0.7138, 0.3517], ["Al", 0.7317, 0.8474, 0.5564], ["O", 0.5117, 0.6099, 0.0236], ["Ge", 0.846, 0.3211, 0.3676], ["Al", 0.9805, 0.5877, 0.7474], ["O", 0.8997, 0.3658, 0.492], ["Ge", 0.847, 0.5725, 0.0745], ["O", 0.6525, 0.4668, 0.9005], ["Ge", 0.2408, 0.4332, 0.3968], ["Ge", 0.0563, 0.1957, 0.2103], ["Al", 0.4289, 0.0112, 0.4083], ["Ge", 0.0146, 0.1921, 0.9466], ["O", 0.9767, 0.1075, 0.4755], ["Al", 0.583, 0.6478, 0.161], ["O", 0.3458, 0.4367, 0.0677], ["O", 0.6613, 0.8249, 0.8911], ["Al", 0.6513, 0.9574, 0.3828], ["Al", 0.83, 0.1084, 0.5263], ["Al", 0.3797, 0.6525, 0.979], ["O", 0.5718, 0.334, 0.0306], ["O", 0.7556, 0.4178, 0.3061], ["Ge", 0.6192, 0.2056, 0.4977], ["Ge", 0.3934, 0.26, 0.7779], ["Al", 0.5474, 0.7535, 0.3687], ["O", 0.9585, 0.2628, 0.296], ["O", 0.7026, 0.5575, 0.1013], ["O", 0.6592, 0.1602, 0.1347], ["Ge", 0.3879, 0.4972, 0.7674], ["O", 0.1083, 0.4742, 0.4237], ["Al", 0.0397, 0.4476, 0.9457], ["N", 0.2901, 0.4896, 0.2663], ["Ge", 0.413, 0.4241, 0.2029], ["O", 0.3226, 0.0728, 0.3132], ["Al", 0.163, 0.7789, 0.4514], ["N", 0.8459, 0.762, 0.6129], ["O", 0.6686, 0.8128, 0.4318], ["O", 0.6276, 0.867, 0.6554], ["Ge", 0.5276, 0.2252, 0.1257], ["Al", 0.4747, 0.0645, 0.9467], ["O", 0.1393, 0.9243, 0.3963], ["Al", 0.1851, 0.7613, 0.6856], ["Al", 0.3566, 0.888, 0.8472], ["O", 0.4924, 0.9597, 0.8275], ["O", 0.0945, 0.0586, 0.2207], ["O", 0.0535, 0.3136, 0.886], ["O", 0.2771, 0.0115, 0.7574], ["Ge", 0.6887, 0.0157, 0.1196], ["O", 0.8968, 0.1764, 0.653], ["O", 0.3326, 0.9994, 0.9525], ["Al", 0.5977, 0.3191, 0.8814], ["Ge", 0.2305, 0.5109, 0.1255], ["O", 0.4181, 0.7938, 0.9551], ["O", 0.5279, 0.3133, 0.5188], ["O", 0.156, 0.8603, 0.583], ["O", 0.3277, 0.5648, 0.8759], ["Ge", 0.6314, 0.928, 0.7823], ["Al", 0.2924, 0.0717, 0.6242], ["O", 0.1904, 0.262, 0.2185], ["O", 0.8848, 0.5907, 0.216], ["O", 0.5065, 0.903, 0.3529], ["O", 0.8969, 0.8812, 0.8399], ["O", 0.0731, 0.5356, 0.8389], ["Ge", 0.31, 0.221, 0.2985], ["O", 0.8624, 0.6988, 0.0048], ["O", 0.2765, 0.7874, 0.7889], ["Al", 0.7784, 0.1764, 0.7471], ["O", 0.2407, 0.673, 0.5746], ["Ge", 0.7744, 0.567, 0.3114], ["O", 0.3577, 0.9942, 0.5278], ["O", 0.7564, 0.2085, 0.4209], ["Ge", 0.7958, 0.4463, 0.868], ["O", 0.0268, 0.7272, 0.4398], ["O", 0.1485, 0.0991, 0.5925], ["O", 0.7377, 0.3012, 0.821], ["Ge", 0.8324, 0.0024, 0.899], ["O", 0.0848, 0.3239, 0.608], ["Ge", 0.3748, 0.6193, 0.5468], ["O", 0.3781, 0.1949, 0.6433], ["O", 0.8449, 0.5276, 0.7615], ["Al", 0.3818, 0.3279, 0.5484], ["N", 0.7207, 0.0452, 0.8079], ["O", 0.3505, 0.4801, 0.4946], ["Ge", 0.0316, 0.1943, 0.5857], ["O", 0.1055, 0.0775, 0.9266], ["O", 0.2803, 0.2255, 0.863], ["N", 0.8872, 0.4538, 0.9886], ["O", 0.9842, 0.213, 0.0854], ["O", 0.0406, 0.7327, 0.7319], ["O", 0.4467, 0.5883, 0.6727], ["O", 0.5631, 0.9762, 0.0362], ["O", 0.4764, 0.3839, 0.8192], ["Al", 0.5527, 0.832, 0.9959], ["Al", 0.0213, 0.4326, 0.5314], ["Ge", 0.9218, 0.6709, 0.5176], ["Al", 0.7662, 0.8039, 0.0082], ["O", 0.6499, 0.647, 0.2968], ["Al", 0.0775, 0.9765, 0.5266], ["O", 0.9897, 0.5602, 0.6], ["N", 0.8022, 0.9543, 0.0377], ["Ge", 0.24, 0.0863, 0.8794], ["O", 0.2827, 0.6568, 0.1018], ["O", 0.822, 0.5947, 0.445], ["O", 0.464, 0.7203, 0.2339], ["Ge", 0.9386, 0.841, 0.7034], ["Al", 0.2006, 0.9783, 0.2749], ["O", 0.5134, 0.1884, 0.849], ["O", 0.6962, 0.1652, 0.6157], ["Al", 0.5924, 0.4833, 0.039], ["O", 0.3289, 0.3834, 0.6889], ["O", 0.2734, 0.88, 0.1948]]}, "structure_after_r2scan": {"lattice_angstrom": [[11.671, 0.09, 0.177], [0.09, 12.045, -0.058], [0.177, -0.058, 12.16]], "sites_fractional": [["O", 0.8939, 0.142, 0.8854], ["O", 0.6503, 0.7739, 0.0861], ["N", 0.2806, 0.29, 0.43], ["O", 0.7054, 0.9695, 0.2481], ["O", 0.7614, 0.9844, 0.4857], ["O", 0.5404, 0.4918, 0.1892], ["O", 0.1034, 0.4925, 0.0656], ["Ge", 0.3187, 0.7486, 0.2291], ["O", 0.4783, 0.6758, 0.4655], ["O", 0.5577, 0.0884, 0.4252], ["O", 0.429, 0.1527, 0.0543], ["N", 0.4461, 0.2801, 0.2432], ["O", 0.9567, 0.9612, 0.6256], ["O", 0.2601, 0.7181, 0.3561], ["Al", 0.7327, 0.8502, 0.5511], ["O", 0.5126, 0.6109, 0.0273], ["Ge", 0.8412, 0.3233, 0.3749], ["Al", 0.9838, 0.5869, 0.7447], ["O", 0.8863, 0.366, 0.5009], ["Ge", 0.8543, 0.5708, 0.0684], ["O", 0.649, 0.4675, 0.9018], ["Ge", 0.2337, 0.4325, 0.396], ["Ge", 0.0542, 0.1953, 0.2147], ["Al", 0.4254, 0.0098, 0.4105], ["Ge", 0.0102, 0.1956, 0.9575], ["O", 0.9798, 0.1094, 0.4783], ["Al", 0.5892, 0.6512, 0.1567], ["O", 0.3486, 0.435, 0.071], ["O", 0.6673, 0.8241, 0.8849], ["Al", 0.6523, 0.9553, 0.3803], ["Al", 0.8286, 0.1064, 0.5277], ["Al", 0.3805, 0.6537, 0.9806], ["O", 0.5729, 0.333, 0.0302], ["O", 0.7567, 0.4207, 0.3082], ["Ge", 0.6133, 0.2023, 0.4993], ["Ge", 0.3926, 0.259, 0.777], ["Al", 0.5517, 0.751, 0.3665], ["O", 0.9616, 0.267, 0.3068], ["O", 0.7065, 0.5568, 0.097], ["O", 0.6631, 0.1574, 0.1287], ["Ge", 0.383, 0.4961, 0.7664], ["O", 0.0949, 0.4708, 0.4197], ["Al", 0.0478, 0.4472, 0.9378], ["N", 0.2841, 0.4886, 0.2668], ["Ge", 0.4136, 0.4233, 0.2049], ["O", 0.322, 0.0719, 0.3162], ["Al", 0.1688, 0.7831, 0.4573], ["N", 0.843, 0.7612, 0.6114], ["O", 0.6733, 0.812, 0.4286], ["O", 0.6268, 0.8747, 0.6519], ["Ge", 0.5284, 0.2241, 0.1232], ["Al", 0.475, 0.0648, 0.947], ["O", 0.1427, 0.9267, 0.4028], ["Al", 0.1875, 0.7655, 0.6859], ["Al", 0.3559, 0.8881, 0.8505], ["O", 0.4936, 0.9591, 0.8302], ["O", 0.088, 0.0578, 0.2283], ["O", 0.0625, 0.3089, 0.8932], ["O", 0.2738, 0.0119, 0.7631], ["Ge", 0.6905, 0.0123, 0.1168], ["O", 0.893, 0.1775, 0.6537], ["O", 0.3304, 0.9998, 0.9551], ["Al", 0.5945, 0.3212, 0.8821], ["Ge", 0.2293, 0.5122, 0.1272], ["O", 0.4183, 0.7934, 0.9549], ["O", 0.5219, 0.313, 0.5203], ["O", 0.1531, 0.865, 0.5887], ["O", 0.3303, 0.565, 0.88], ["Ge", 0.6356, 0.928, 0.7803], ["Al", 0.2913, 0.0691, 0.6315], ["O", 0.1921, 0.2575, 0.2172], ["O", 0.8935, 0.5858, 0.2075], ["O", 0.5046, 0.8992, 0.3567], ["O", 0.9015, 0.8821, 0.8375], ["O", 0.0808, 0.5277, 0.8265], ["Ge", 0.31, 0.2199, 0.3001], ["O", 0.873, 0.6955, 0.9991], ["O", 0.2792, 0.7894, 0.7872], ["Al", 0.7701, 0.1767, 0.744], ["O", 0.244, 0.6814, 0.5717], ["Ge", 0.7821, 0.5674, 0.3069], ["O", 0.3563, 0.9928, 0.5318], ["O", 0.7531, 0.2082, 0.423], ["Ge", 0.7957, 0.4464, 0.8651], ["O", 0.0319, 0.7303, 0.4419], ["O", 0.1454, 0.099, 0.6017], ["O", 0.7369, 0.3031, 0.8172], ["Ge", 0.8369, 0.0059, 0.8972], ["O", 0.0816, 0.327, 0.6058], ["Ge", 0.377, 0.6148, 0.5436], ["O", 0.3746, 0.1937, 0.6452], ["O", 0.8441, 0.5308, 0.7621], ["Al", 0.3712, 0.3277, 0.5506], ["N", 0.7236, 0.045, 0.807], ["O", 0.3396, 0.4783, 0.4969], ["Ge", 0.0304, 0.197, 0.5879], ["O", 0.1025, 0.078, 0.9423], ["O", 0.2791, 0.2247, 0.8662], ["N", 0.8909, 0.4521, 0.9802], ["O", 0.9774, 0.2168, 0.0956], ["O", 0.0403, 0.7314, 0.7302], ["O", 0.4423, 0.584, 0.6698], ["O", 0.5638, 0.9754, 0.0341], ["O", 0.4753, 0.3827, 0.8135], ["Al", 0.5558, 0.8325, 0.9919], ["Al", 0.0115, 0.432, 0.5321], ["Ge", 0.9241, 0.6708, 0.5163], ["Al", 0.7762, 0.8034, 0.9976], ["O", 0.6578, 0.6509, 0.2895], ["Al", 0.0754, 0.9803, 0.5301], ["O", 0.9891, 0.5615, 0.5989], ["N", 0.8068, 0.9527, 0.0319], ["Ge", 0.237, 0.0878, 0.8849], ["O", 0.2826, 0.6574, 0.1064], ["O", 0.8303, 0.595, 0.4376], ["O", 0.4689, 0.7229, 0.233], ["Ge", 0.9359, 0.84, 0.6995], ["Al", 0.1982, 0.9787, 0.2786], ["O", 0.5138, 0.1886, 0.8493], ["O", 0.6897, 0.1599, 0.6152], ["Al", 0.5922, 0.4824, 0.0414], ["O", 0.321, 0.3826, 0.6925], ["O", 0.2714, 0.8797, 0.196]]}, "run_times": ["r²SCAN and HSE06 on the channel's crystal in our DFT code (4 atoms): 11 s on 16 vCPUs (Intel Xeon).", "melt, quench and vibrations of the glass with PET-MAD, 6 runs (123 atoms): 3,358 to 3,711 s each on 4 vCPUs (AMD EPYC).", "r²SCAN relaxation of the glass in our DFT code, 6 runs (123 atoms): 245 to 527 s each on 16 vCPUs (AMD EPYC, Intel Xeon).", "levels of the glass in our DFT code, once with HSE06 and twice with dielectric-dependent PBE0, 6 runs (123 atoms): 474 to 824 s each on 16 vCPUs (AMD EPYC, Intel Xeon).", "melt and quench of the insulator on the channel with PET-MAD, 10 runs (304 atoms): 665 to 2,648 s each on 16 vCPUs (AMD EPYC, Intel Xeon).", "r²SCAN relaxation of the stack in our DFT code, 10 runs (394 atoms): 432 to 2,229 s each on 16 vCPUs (AMD EPYC, Intel Xeon)."]}